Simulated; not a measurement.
{"formula": "NaInNpS4", "space_group": "Imma", "property": "electric field gradients and quadrupole couplings", "method": {"name": "r²SCAN+rVV10", "program": "dft", "known_error": "In our tests on 74 crystals, none a known magnet or with a U, 83 quadrupole couplings lay typically 10% from the measured ones, but small ones can be far off, and in four salts with nearly degenerate d orbitals Fe's Mössbauer splittings were mostly 1.6 to 3 times too large."}, "notes": ["The gradients are for atoms at rest. Vzz is the tensor's principal value of largest size. A coupling is the size of eQVzz/h, for the isotope's tabulated quadrupole moment Q (Stone, IAEA, INDC(NDS)-0833, 2021). A site's number counts its element's sites in the structure's order.", "Spin–orbit coupling is left out, which can move the gradients at and beside In and Np. In our tests it moved some heavy elements' by next to nothing, and Bi's in Bi₂Se₃ by over half.", "The gradients are those of the magnetic state, whose order, uneven filling of the orbitals or slight distortion can give a site a gradient or an asymmetry that the structure's symmetry forbids. Where it makes a site's atoms differ, the largest is given. An NQR line leaves out the hyperfine field of that order, which would split it.", "The remaining notes are on the crystal's structure and ground state.", "A partly filled 5f shell has several states in r²SCAN, and a calculation can end in one that is up to 0.1 eV per atom above the lowest, with another gap and another ranking of the magnetic orders.", "The ground state's moments on neptunium are the spins alone, without the orbital moments that spin–orbit coupling brings. The real moments on neptunium, and their order, may be quite different, or they may vanish.", "r²SCAN puts the filled 5f levels of neptunium too high and the empty ones too low, so the real gap may be much wider than r²SCAN's.", "r²SCAN+rVV10 can choose the wrong magnetic order, or give one to a crystal that really has none."], "caution": "Some of these results are doubtful; see the notes after them.", "values": {"sites": {"Na": {"Vzz_1e21_V_per_m2": -0.45, "asymmetry": 0.05, "isotope": "23Na", "quadrupole_coupling_size_MHz": 1.13, "highest_NQR_line_MHz": 0.568}, "In": {"Vzz_1e21_V_per_m2": 6.32, "asymmetry": 0.43, "Vzz_axis": "along c (towards a neighbouring S)", "isotope": "115In", "quadrupole_coupling_size_MHz": 118, "highest_NQR_line_MHz": 19.3}, "Np": {"Vzz_1e21_V_per_m2": null}, "S1": {"Vzz_1e21_V_per_m2": -5.72, "asymmetry": 0.87, "isotope": "33S", "quadrupole_coupling_size_MHz": 9.6, "highest_NQR_line_MHz": 5.37}, "S2": {"Vzz_1e21_V_per_m2": 3.73, "asymmetry": 0.52, "isotope": "33S", "quadrupole_coupling_size_MHz": 6.26, "highest_NQR_line_MHz": 3.27}}}, "structure": {"cell": {"a": 7.712, "b": 8.261, "c": 11.079}, "sites": [["Na", "4e", 0, 0.25, 0.6422], ["In", "4c", 0.25, 0.25, 0.25], ["Np", "4a", 0, 0, 0], ["S", "8h", 0, 0.0365, 0.2447], ["S", "8i", 0.2265, 0.25, 0.0047]], "relaxed_in": "r²SCAN+rVV10", "starting_structure": "a calculated one from the Alexandria database"}, "ground_state": {"method": "r²SCAN+rVV10", "program": "dft", "energy_above_hull_meV_per_atom": 87, "magnetic_order": "antiferromagnetic"}, "notes_on_the_results": {"notes": ["In 10²¹ V/m², Vzz comes out as −27.6 (asymmetry 0.32) at Np. That isn't given as a value, since the f shell may be partly filled, and this calculation can't be relied on for which of its orbitals are filled.", "By Löwdin's projections, In's p orbital along the axis of Vzz holds 0.51 electrons, and the two across it 0.52 each on average. These counts move charge from anions to cations, so they compare only between sites with like neighbours, and to about 0.03 electron. In our tests an imbalance of under 0.2 electron followed the gradient poorly.", "Where the asymmetry is near 1, Vzz's sign and axis say little."]}, "run_times": {"this_property": ["r²SCAN+rVV10 single point with electric field gradients (28 atoms, 64 k-points, spin-polarised): 10 min on 16 vCPUs (Intel Xeon).", "r²SCAN+rVV10 single point (28 atoms, 64 k-points, spin-polarised): 6.7 min on 16 vCPUs (Intel Xeon).", "Together these used 4.6 vCPU-hours."]}}